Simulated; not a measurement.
{"formula": "MnAu6Ge", "space_group": "I4/mmm", "property": "electric field gradients and quadrupole couplings", "method": {"name": "r²SCAN", "program": "dft", "known_error": "These runs use the DFT code's usual PAW data, as the ground state did."}, "notes": ["The gradients are for atoms at rest. Vzz is the tensor's principal value of largest size. A coupling is the size of eQVzz/h, for the isotope's tabulated quadrupole moment Q (Stone, IAEA, INDC(NDS)-0833, 2021). A site's number counts its element's sites in the structure's order.", "Spin–orbit coupling is left out, which can move the gradients at and beside Au. In our tests it moved some heavy elements' by next to nothing, and Bi's in Bi₂Se₃ by over half.", "The gradients are those of the magnetic state, whose order, uneven filling of the orbitals or slight distortion can give a site a gradient or an asymmetry that the structure's symmetry forbids. Where it makes a site's atoms differ, the largest is given. An NQR line leaves out the hyperfine field of that order, which would split it.", "The remaining notes are on the crystal's structure and ground state.", "r²SCAN can give a metal moments that are too large, or that the real one lacks, and can choose the wrong order."], "caution": "Some of these results are doubtful; see the notes after them.", "structure": {"cell": {"a": 4.92, "c": 11.586}, "sites": [["Mn", "2a", 0, 0, 0], ["Au", "4e", 0, 0, 0.2446], ["Au", "8g", 0, 0.5, 0.1218], ["Ge", "2b", 0, 0, 0.5]], "relaxed_in": "r²SCAN", "starting_structure": "a calculated one from the Alexandria database"}, "values": {"sites": {"Mn": {"Vzz_1e21_V_per_m2": -1.88, "asymmetry": 0.0, "isotope": "55Mn", "quadrupole_coupling_size_MHz": 15.0, "highest_NQR_line_MHz": 4.49}, "Au1": {"Vzz_1e21_V_per_m2": 1.27, "asymmetry": 0.0, "Vzz_axis": "along c (along its bonds to Ge and Mn)", "isotope": "197Au", "quadrupole_coupling_size_MHz": 16.8, "highest_NQR_line_MHz": 8.42}, "Au2": {"Vzz_1e21_V_per_m2": -12.0, "asymmetry": 0.45, "Vzz_axis": "along c (towards a neighbouring Au)", "isotope": "197Au", "quadrupole_coupling_size_MHz": 158, "highest_NQR_line_MHz": 81.7}, "Ge": {"Vzz_1e21_V_per_m2": -2.76, "asymmetry": 0.0, "isotope": "73Ge", "quadrupole_coupling_size_MHz": 13.1, "highest_NQR_line_MHz": 2.18}}}, "ground_state": {"method": "r²SCAN", "program": "dft", "energy_above_hull_meV_per_atom": 87, "magnetic_order": "ferromagnetic"}, "notes_on_the_results": {"notes": ["By Löwdin's projections in the DFT code, Au1's d orbitals hold 9.76 electrons, and dxy + dx²−y² − (dxz + dyz)/2 − dz² is +0.03, with z along the axis of Vzz; Au2's d orbitals hold 9.71 electrons, and dxy + dx²−y² − (dxz + dyz)/2 − dz² is 0.00, with z along the axis of Vzz. These counts move charge from anions to cations, so they compare only between sites with like neighbours, and to about 0.03 electron. A positive imbalance makes Vzz more positive, but uneven p orbitals, which aren't counted, often outweigh it.", "The gradient at Au1 and Au2 is less sure than the known error says. Those of linear gold(I) were 11 to 38% too small, and those of square-planar gold(III) up to 1.9 mm/s off, most of all where the measured one is near zero.", "At Mn and Ge, a coarser mesh of k-points may change the gradient by up to a quarter, or by 0.04 × 10²¹ V/m² where it is small."]}, "run_times": {"this_property": ["r²SCAN single point with electric field gradients, 3 runs (8 atoms, 3,087 k-points, spin-polarised): 86 to 97 s each on 16 vCPUs (Intel Xeon), summing to 4.5 min.", "r²SCAN search for the lowest filling of the orbitals with electric field gradients (8 atoms, 3,087 k-points, spin-polarised): 1.7 min on 16 vCPUs (Intel Xeon).", "r²SCAN single point with electric field gradients on a coarser k-mesh as a check, 3 runs (8 atoms, 1,600 k-points, spin-polarised): 1.7 to 3.1 min each on 4 vCPUs (Intel Xeon), summing to 6.7 min.", "r²SCAN search for the lowest filling of the orbitals with electric field gradients on a coarser k-mesh as a check (8 atoms, 1,600 k-points, spin-polarised): 4.3 min on 4 vCPUs (Intel Xeon).", "r²SCAN single point (8 atoms, 784 k-points, spin-polarised): 1.9 min on 4 vCPUs (AMD EPYC).", "Together these used 2.5 vCPU-hours."]}}